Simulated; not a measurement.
{"formula": "LaZnSbS", "space_group": "R-3m", "property": "surface energy and work function", "of": {"face": "(1 0 -1 1)", "termination": "Sb, with Zn at 0.31 Å beneath it as cut"}, "method": {"name": "r²SCAN+rVV10 on a slab", "program": "dft", "known_error": "In our r²SCAN tests, work functions were 0.2 eV too low on average and up to 0.7 (37 faces of 16 crystals), and five elements' mean surface energies within 21% of measurement; compounds' are untested."}, "notes": ["The surface stress is rough: in our test on one face of a metal, it went from 0.8 to 1.9 N/m with the mesh and the thickness.", "The cut breaks 7.4 Zn–Sb (2.74 Å), 3.7 La–S (2.78 Å) and 3.7 La–Sb (3.44 Å) bonds per nm², for the two new faces together.", "The slab is bare and stoichiometric. A learned potential (PET-OMat) chose its cut and starting positions, from which r²SCAN+rVV10 relaxed it. A reconstruction may have been missed, and no other thickness was tried.", "The values leave out spin–orbit coupling."], "caution": "Some of these results are doubtful; see the notes after them.", "values": {"surface_energy_J_per_m2": 0.78, "work_function_eV": null, "tensile_surface_stress_averaged_over_directions_N_per_m": 0.3, "outer_atoms_move_out_from_slab_middle_A": {"Sb": 0.17}}, "structure": {"cell": {"a": 4.583, "c": 35.09}, "sites": [["La", "6c", 0, 0, 0.1125], ["Zn", "6c", 0, 0, 0.304], ["Sb", "6c", 0, 0, 0.383], ["S", "6c", 0, 0, 0.1965]], "relaxed_in": "r²SCAN+rVV10", "starting_structure": "a calculated one from the Alexandria database", "slab": {"atoms": 24, "thickness_A": 11.8, "surface_cell": {"a": 4.58, "b": 11.99, "gamma": 101.0}}}, "ground_state": {"method": "r²SCAN+rVV10", "program": "dft", "energy_above_hull_meV_per_atom": 66, "magnetic_order": "none"}, "notes_on_the_results": {"notes": ["The crystal has next to no gap, but the slab has one of 0.66 eV, and its Fermi level is taken at the middle of that. So its levels are unreliable, and aren't given as values.", "Relaxing forms new Zn–S bonds of 2.67 Å.", "It moves Zn atoms by up to 1.3 Å, so the values are of a face that has rearranged, and may no longer end as it was cut.", "Another cut of this face gives 0.82 J/m².", "The remaining notes are on the crystal's structure and ground state.", "The ground state's bands, in r²SCAN+rVV10, touch or overlap only slightly, and that functional can close a real gap."]}, "run_times": {"this_property": ["The learned potential PET-OMat, first guess at the structure, which DFT may not use (8 atoms): 8 s on 4 vCPUs (Intel Xeon).", "The learned potential PET-OMat, screening and relaxations of candidate slabs, 3 runs (at most 112 atoms): from 33 s (1 face) to 2.9 min (13 faces) on 16 vCPUs (Intel Xeon), summing to 5.0 min.", "r²SCAN+rVV10 relaxation in a fixed cell, 4 runs (cell with vacuum): from 13 s (8 atoms, 64 k-points, 5 steps) to 2.1 min (24 atoms, 32 k-points, 9 steps) on 16 vCPUs, summing to 4.6 min.", "r²SCAN+rVV10 single point (8 atoms, 144 k-points, cell with vacuum): 20 s on 4 vCPUs (Intel Xeon).", "r²SCAN+rVV10 single point, 6 runs: from 16 s (8 atoms, 864 k-points) to 91 s (24 atoms, 60 k-points, cell with vacuum) on 16 vCPUs, summing to 4.3 min.", "r²SCAN+rVV10 single point with band energies (8 atoms, 144 k-points, bands at 12 k-points, cell with vacuum): 33 s on 4 vCPUs (Intel Xeon).", "r²SCAN+rVV10 single point with band energies, 3 runs (24 atoms, 60 k-points, bands at 18 k-points, cell with vacuum): 42 to 66 s each on 16 vCPUs (AMD EPYC), summing to 2.8 min.", "Together these used 4.5 vCPU-hours.", "These runs were for 4 cuts of its faces together."]}}